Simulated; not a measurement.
{"formula": "Sr2Pt4In3", "space_group": "Cmce", "property": "orbital make-up of the electronic states", "method": {"name": "r²SCAN, with Löwdin's projections of the states", "program": "our DFT code", "known_error": "In our tests on 61 crystals, our DFT code and VASP agreed within 0.05 eV on a centre and 1 point on a share nine times in ten, but another choice of orbitals often changes a share by 10 to 60% of itself, and typically moves a centre by 0.1 eV, or by 0.3 for an early metal's d and 0.7 for a metal's p."}, "notes": ["Our DFT code projects the states on free atoms' orbitals, made orthogonal by Löwdin's method, and our own script averages over energy, so counts and shares are approximate.", "A shell's centre is the mean energy of the middle 80% of its filled states, over all its element's atoms, and its marks are the means around their 10% and 90% points. Its count includes its share of the bonds, so a formally empty shell has one too.", "Energies are from the Fermi level, and states are counted down to −12 eV, or −17 for In 5s and In 5p. A shell may have gaps between its marks, so its centre is a mean and needn't be a level. Weight in a distant band can pull a mark far out, and the centre too.", "Densities of states are of both spins, and are converged to about 5%, except beside narrow peaks and in dips. Those at the Fermi level are averaged over about 0.1 eV, so beside a steep edge they take in its tail.", "The rest of the states lies in shells that aren't named, such as most elements' outer s, or in no orbital, as between the atoms. Most metals' empty p shells aren't projected on, so their neighbours' counts and shares take in part of that weight.", "The empty d shell of Sr is projected on for the shares, and not for the counts.", "The d shell of Sr is wide enough to take in part of the neighbours' states, so its weight at the Fermi level can be too high.", "These states are calculated without spin–orbit coupling, which would split In 5p and Pt 5d."], "values": {"filled_shells": {"Pt 5d": {"electrons_per_atom": 9.2, "centre_eV": -3.07, "lower_mark_eV": -4.5, "upper_mark_eV": -1.9}, "In 5s": {"electrons_per_atom": 1.3, "centre_eV": -6.09, "lower_mark_eV": -8.3, "upper_mark_eV": -1.4}, "In 5p": {"electrons_per_atom": 2.3, "centre_eV": -3.24, "lower_mark_eV": -6.3, "upper_mark_eV": -0.5}}, "states_at_the_fermi_level_per_eV_per_atom": 0.38, "mean_states_per_eV_per_atom_in_ranges_from_the_fermi_level": {"−1.5 to 0 eV": 0.37, "−0.3 to 0 eV": 0.38, "0 to 0.3 eV": 0.38, "0 to 1.5 eV": 0.4}, "shares_at_the_fermi_level_percent": {"In 5p": 34, "Pt 5d": 26, "Sr 4d": 19, "In 5s": 6, "the rest": 15}, "states_at_the_fermi_level_per_eV_per_atom_of_its_element": {"Sr 4d": 0.33, "Pt 5d": 0.22, "In 5s": 0.072, "In 5p": 0.39}}, "structure": {"cell": {"a": 6.081, "b": 16.688, "c": 7.661}, "sites": [["Sr", "8f", 0, 0.1004, 0.4102], ["Pt", "8e", 0.25, 0.4292, 0.25], ["Pt", "8f", 0, 0.1721, 0.019], ["In", "4a", 0, 0, 0], ["In", "8e", 0.25, 0.2639, 0.25]], "relaxed_in": "r²SCAN", "starting_structure": "a calculated one from the Alexandria database"}, "ground_state": {"method": "r²SCAN", "program": "our DFT code", "energy_above_hull_meV_per_atom": 30, "magnetic_order": "none"}, "notes_on_the_results": {"notes": ["Within 1.5 eV of the Fermi level the density of states, per eV and atom and averaged over about 0.1 eV, is highest (0.43) at +0.35 eV. Within 1.5 eV of the Fermi level it is lowest (0.29) at the lower end of that range."]}, "run_times": {"this_property": ["Our DFT code, r²SCAN single point with density of states, 2 runs (18 atoms, 180 k-points, 1,296-point k-mesh for the density of states): 1.8 to 3.8 min each on 16 vCPUs (Intel Xeon).", "Of these, the runs added for the analysis of the shells (methods run: r²SCAN) used 29 vCPU-minutes.", "Of these, the runs added for the analysis of the Fermi level (methods run: r²SCAN) used 60 vCPU-minutes.", "A calculation may also rest on runs that weren't added for it."]}}